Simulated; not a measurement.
{"about": "The threshold displacement energy is the least kinetic energy that one atom of a crystal has to be given for a defect to be left behind. It decides which ions and electrons damage the crystal in plasma etching, ion implantation and electron microscopy, and it depends strongly on the direction of the kick.", "case": "Hf, bonded to 7 O, in HfO2 (monoclinic baddeleyite structure), kicked in one direction (about 3° off the line of one of its bonds, towards that neighbour, 3° from pointing at a bonded neighbour)", "series": ["Displacing Hf, bonded to 7 O, in HfO2 (monoclinic baddeleyite structure), as the kick's direction (indexed in axes of about 5.1, 5.2 and 5.3 Å, with β = 99°) changes", "Displacing an atom A, bonded to 7 X, in crystals AX2 of the monoclinic baddeleyite structure, with the kick's direction fixed (about 3° off the line of one of its bonds, towards that neighbour, 3° from pointing at a bonded neighbour), as the crystal changes"], "method": "Born–Oppenheimer molecular dynamics in r²SCAN, in VASP (plane waves to 400 eV, the PAW files Hf_pv, O_GW_new, the Γ point alone, no spin, and Gaussian smearing of 0.1 eV), in a cell of 192 atoms at the lattice constants of r²SCAN. One atom of the relaxed crystal is given the kick, and our own velocity Verlet integrator moves the atoms on VASP's forces. Friction on the half of the atoms that lie farthest from the kick stands in for the rest of the crystal. A trajectory ends once every atom is back on a site of its own element, though not necessarily its first one, or once the damage has stopped changing. What is left is then relaxed, and counts as damage if an atom is still out of place and the cell lies over 0.5 eV above the perfect one. The kick is raised in strides of 20%, or more while no atom gets far, and the first stride that leaves damage is halved. Where an atom first went over 1.8 bonds and came back, at under two thirds of the threshold, the kicks 9.5% on either side are tried too.", "limits": "The nuclei are classical and start at rest, with no thermal or zero-point motion, which would blur the threshold. The electrons stay in their lowest state without spin, so excited states and doping play no part. The cell as a whole is neutral, though a vacancy and an interstitial in it can take opposite charges. Damage counts as lasting if it's still there at the end, however small the barrier to its healing, so much of it may not survive at room temperature. A stronger kick doesn't always leave more damage, and a narrow window of damage can be missed between the kicks that were tried, or below them.", "tests_of_the_method": "The cell's size, the friction and the rules for ending a trajectory were tested without DFT, on 180 thresholds in eight classical models of Si, diamond, SiC, GaN, CdTe, quartz and MgO, against longer runs in cells of about 4,000 atoms with no friction, and with the damage relaxed in both. Of the thresholds for any damage, 60% were the same and 86% within 20%, but 8% differed by over a factor of 1.5, and those for a vacancy and an interstitial did about as well. In the same models a search in steps of 9.5% found a lower window of damage in a tenth of the cases, a median 30% lower. The PAW files' errors at short range are from two free atoms' energy in r²SCAN, in VASP at 400 eV, less that with all electrons, in PySCF. Of 24 relaxed vacancy–interstitial pairs that were drawn at random (in Al2O3, AlN, GaAs, Ge, MgO, Si3N4, SiC, SiGe, SiO2), and run for 0.5 ps at about 250 K, 24 lasted. ", "lab_check": "In oxides this method missed its check against measurements. It sets r²SCAN's least threshold for a vacancy and an interstitial, over 10 to 16 directions, against one study's least threshold for each atom, as measured by irradiation with electrons: Al in Al2O3, 16.4 against 18 eV (−9%, Radiation Effects 74, 181 (1983)); O in Al2O3, 21.6 against 76 eV (−72%, Radiation Effects 74, 181 (1983)); O in MgO, 19.7 against 49 eV (−60%, J. Chem. Phys. 90, 807 (1989)). Other measurements for O in Al2O3 run from 40 to 90 eV. The median error is 60%, against a pass mark of 25%. Of the 3 pairs whose measured values differ by a factor of 1.5 or more, 3 are in the right order, against a mark of 80%, and the error in their log ratios is 81% of those ratios' size, against a mark of 50%. That is 3 of the 6 atoms that were planned, and the rest were left out for their cost and their little use in chips. Our damage may be among any element and has to last only a picosecond or less, whereas a measurement is put down to one element, and sees only defects that last far longer. The cause of the miss isn't known. These lowest pairs were each run for 0.5 ps at about 280 K and at 890 K. That of O in Al2O3 healed in one of its two runs, but the next lowest, at 23.7 eV, lasted, as did the other two.", "crystal_in_r²SCAN": {"name": "HfO2 (monoclinic baddeleyite structure)", "axes_in_which_directions_are_indexed_Å": {"a": [5.091, 0.0, -0.01], "b": [0.0, 5.159, 0.0], "c": [-0.857, 0.0, 5.198]}, "volume_per_atom_Å³": 11.37, "masses_Da": {"Hf": 178.49, "O": 16.0}, "shortest_distance_between_the_supercell's_images_Å": 13.4, "the_struck_atom's_bonds_Å": {"O": [2.03, 2.04, 2.13, 2.13, 2.15, 2.23, 2.24]}, "the_struck_atom's_Bader_charge": 2.63, "mean_Bader_charges": {"Hf": 2.63, "O": -1.32}}, "direction": {"name": "about 3° off the line of one of its bonds, towards that neighbour, 3° from pointing at a bonded neighbour", "unit_vector": [0.555, 0.782, -0.283], "atoms_near_its_line": [{"element": "O", "ahead_Å": 2.03, "aside_Å": 0.16}, {"element": "Hf", "ahead_Å": 3.74, "aside_Å": 1.07}, {"element": "O", "ahead_Å": 4.08, "aside_Å": 1.76}, {"element": "O", "ahead_Å": 4.37, "aside_Å": 1.15}]}, "threshold_displacement_energy_in_r²SCAN": {"for_any_lasting_damage": {"eV": 49.1, "between_eV": [46.9, 51.4]}, "for_a_vacancy_and_an_interstitial": {"eV": 49.1, "between_eV": [46.9, 51.4]}, "about": "Each is the middle of the two kicks that it lies between. The second needs an empty site: one that is left over when as many sites as possible are each given an atom of their own, within 0.8 of their shortest bond, or 0.65 for an atom of another element that has a nearer site. The second is usually sought up to three times the first, or 153 eV. The first also counts switched bonds and swapped atoms, if they cost over 0.5 eV. Either counts damage among any of the crystal's elements, and not only the struck one."}, "kicks_tried_in_r²SCAN": [{"kick_eV": 11.9, "outcome": "no damage: the crystal healed", "farthest_move_of_the_struck_atom_Å": 1.12, "most_kinetic_energy_of_another_atom_eV": 1.3, "fs": 123, "steps": 36, "drift_in_energy_as_percent_of_the_kick": 1.2}, {"kick_eV": 17.2, "outcome": "no damage: the crystal healed", "farthest_move_of_the_struck_atom_Å": 1.38, "most_kinetic_energy_of_another_atom_eV": 2.1, "fs": 209, "steps": 62, "drift_in_energy_as_percent_of_the_kick": 1.8}, {"kick_eV": 20.6, "outcome": "no damage: the crystal healed", "farthest_move_of_the_struck_atom_Å": 1.53, "most_kinetic_energy_of_another_atom_eV": 2.5, "fs": 221, "steps": 67, "drift_in_energy_as_percent_of_the_kick": 1.4}, {"kick_eV": 24.8, "outcome": "no damage: the crystal healed", "farthest_move_of_the_struck_atom_Å": 1.73, "most_kinetic_energy_of_another_atom_eV": 3.3, "fs": 239, "steps": 74, "drift_in_energy_as_percent_of_the_kick": 1.1}, {"kick_eV": 29.7, "outcome": "no damage: the crystal healed", "farthest_move_of_the_struck_atom_Å": 1.98, "most_kinetic_energy_of_another_atom_eV": 4.1, "fs": 267, "steps": 89, "drift_in_energy_as_percent_of_the_kick": 1.0}, {"kick_eV": 35.7, "outcome": "no damage: the crystal healed", "farthest_move_of_the_struck_atom_Å": 2.44, "most_kinetic_energy_of_another_atom_eV": 5.2, "fs": 398, "steps": 129, "drift_in_energy_as_percent_of_the_kick": 0.9}, {"kick_eV": 42.8, "outcome": "no damage: the crystal healed as it was relaxed", "farthest_move_of_the_struck_atom_Å": 2.77, "most_kinetic_energy_of_another_atom_eV": 6.5, "fs": 745, "steps": 223, "drift_in_energy_as_percent_of_the_kick": 2.0}, {"kick_eV": 46.9, "outcome": "no damage: the crystal healed", "farthest_move_of_the_struck_atom_Å": 2.99, "most_kinetic_energy_of_another_atom_eV": 7.3, "fs": 668, "steps": 204, "drift_in_energy_as_percent_of_the_kick": 0.3}, {"kick_eV": 51.4, "outcome": "damage (empty sites: 2 Hf; atoms between sites or sharing one: 3 Hf and 3 O)", "farthest_move_of_the_struck_atom_Å": 3.32, "most_kinetic_energy_of_another_atom_eV": 8.1, "stored_energy_eV": 13.37, "fs": 897, "steps": 268, "drift_in_energy_as_percent_of_the_kick": 1.8}], "course_of_the_weakest_damaging_kick_in_r²SCAN": {"kick_eV": 51.4, "columns": ["fs", "the struck atom's distance from its site, Å", "its kinetic energy, eV", "the cell's potential energy, eV"], "rows": [[8.86, 0.64, 41.86, 6.92], [13.08, 0.91, 32.96, 9.71], [18.78, 1.23, 26.33, 17.39], [27.5, 1.66, 18.0, 21.79], [41.27, 2.13, 7.63, 22.28], [62.6, 2.59, 2.68, 28.14], [92.81, 2.91, 0.63, 32.61], [139.21, 3.14, 0.44, 32.42], [206.61, 3.28, 0.23, 33.28], [311.6, 3.07, 0.5, 26.67], [465.35, 2.5, 0.5, 23.43], [694.09, 1.93, 0.01, 19.97]], "highest_potential_energy": {"eV": 33.48, "as_percent_of_the_kick": 65, "fs": 150.4, "the_struck_atom's_distance_from_its_site_Å": 3.18}, "most_kinetic_energy_of_another_atom": {"element": "O", "eV": 8.07, "fs": 14.2}, "closest_approaches_Å": {"Hf–Hf": 2.32, "Hf–O": 1.52, "O–O": 1.58}, "error_of_the_PAW_files_for_two_free_atoms_that_close_as_percent_of_the_kick": {"Hf–Hf": -0.1, "Hf–O": 0.1, "O–O": 0.1}}, "what_it_leaves_in_r²SCAN": {"kick_eV": 51.4, "the_struck_atom_ends": "sharing a site of O with an atom of O, 2.4 Å from its start", "empty_sites": [{"element": "Hf", "from_the_struck_atom's_site_Å": 0.0}, {"element": "Hf", "from_the_struck_atom's_site_Å": 3.89}], "atoms_out_of_place": 6, "those_atoms": [{"atom": "another Hf (number 2)", "moved_Å": 2.79, "nearest_site": "O", "from_that_site_Å": 1.83, "from_the_nearest_empty_site_or_its_periodic_image_Å": 2.79, "neighbours_Å": [["O", 2.02], ["O", 2.02], ["O", 2.04], ["O", 2.07], ["O", 2.11], ["O", 2.23], ["O", 2.31], ["Hf", 2.81]]}, {"atom": "the struck Hf (number 0)", "moved_Å": 2.43, "nearest_site": "O", "from_that_site_Å": 0.83, "from_the_nearest_empty_site_or_its_periodic_image_Å": 1.48, "shares_that_site_with_number": 186, "neighbours_Å": [["O", 2.02], ["O", 2.06], ["O", 2.09], ["O", 2.12], ["O", 2.2], ["O", 2.28], ["Hf", 3.09]]}, {"atom": "another O (number 10)", "moved_Å": 1.85, "nearest_site": "O", "from_that_site_Å": 1.15, "from_the_nearest_empty_site_or_its_periodic_image_Å": 3.9, "neighbours_Å": [["Hf", 2.16], ["Hf", 2.17], ["Hf", 2.21], ["Hf", 2.22]]}, {"atom": "another O (number 93)", "moved_Å": 1.32, "nearest_site": "O", "from_that_site_Å": 1.32, "from_the_nearest_empty_site_or_its_periodic_image_Å": 6.0, "neighbours_Å": [["Hf", 2.01], ["Hf", 2.06], ["Hf", 2.26]]}, {"atom": "another O (number 186)", "moved_Å": 1.28, "nearest_site": "O", "from_that_site_Å": 1.28, "from_the_nearest_empty_site_or_its_periodic_image_Å": 1.88, "shares_that_site_with_number": 0, "neighbours_Å": [["Hf", 2.06], ["Hf", 2.08], ["Hf", 2.38]]}, {"atom": "another Hf (number 39)", "moved_Å": 0.98, "nearest_site": "Hf", "from_that_site_Å": 0.98, "from_the_nearest_empty_site_or_its_periodic_image_Å": 4.27, "neighbours_Å": [["O", 1.97], ["O", 1.99], ["O", 2.06], ["O", 2.07], ["O", 2.13], ["O", 2.19], ["O", 2.77], ["Hf", 2.81]]}], "atoms_that_took_a_like_atom's_site": 1, "stored_energy_eV": 13.37, "stored_as_percent_of_the_kick": 26}, "energies_by_method": {"about": "Single points in VASP, without spin, on the r²SCAN structures from the kick of 51.4 eV, each less the perfect cell's energy in the same method. They show how far the methods agree on the energies behind the threshold, and aren't thresholds themselves.", "potential_energy_of_its_highest_frame": {"r²SCAN": {"eV": 33.48}, "PBEsol": {"eV": 31.66, "percent_over_r²SCAN": -5.4}, "RPBE": {"eV": 32.88, "percent_over_r²SCAN": -1.8}, "HSE06": {"eV": 33.78, "percent_over_r²SCAN": 0.9}, "with_other_settings": {"r²SCAN on four k-points": {"eV": 33.48, "percent_over_r²SCAN": 0.0}}, "the_methods_agree_on_its_sign": true}, "energy_stored_in_the_relaxed_damage": {"r²SCAN": {"eV": 13.37}, "PBEsol": {"eV": 12.68, "percent_over_r²SCAN": -5.1}, "RPBE": {"eV": 13.09, "percent_over_r²SCAN": -2.0}, "HSE06": {"eV": 13.66, "percent_over_r²SCAN": 2.2}, "with_other_settings": {"r²SCAN on four k-points": {"eV": 13.37, "percent_over_r²SCAN": 0.0}}, "the_methods_agree_on_its_sign": true}, "spin": "In r²SCAN, a start from parallel moments on the atoms around the damage finds no lower state with spin."}, "projectiles_from_r²SCAN's_threshold_for_any_damage": {"about": "The least energy with which each could hand a free atom of this element 49.1 eV, in one head-on collision. These aren't a real ion's thresholds: it loses energy on its way in and pushes on several atoms at once, but in a compound can hand on more by way of another element's atom.", "ions_eV": {"H": 2200.0, "He": 572.0, "B": 228.0, "F": 141.0, "Ar": 82.1, "As": 58.9, "Xe": 50.3}, "electron_keV": 1570.0}, "structures": {"about": "Lengths are in Å, positions are Cartesian, and atoms are counted from 0.", "primitive_cell": {"symbols": ["Hf", "Hf", "Hf", "Hf", "O", "O", "O", "O", "O", "O", "O", "O"], "cell": [[5.0915, 0.0, -0.0104], [0.0, 5.1587, 0.0], [-0.8572, 0.0, 5.1976]], "positions": [[0.4599, 0.216, 4.1151], [3.7744, 4.9427, 1.0721], [3.3457, 2.7954, 3.6709], [0.8885, 2.3634, 1.5163], [0.2476, 3.8289, 0.1092], [3.9866, 1.3299, 5.078], [4.4152, 1.2495, 2.4792], [-0.181, 3.9092, 2.708], [2.0543, 0.856, 0.8077], [2.1799, 4.3027, 4.3795], [2.6085, 3.4354, 1.7807], [1.6257, 1.7234, 3.4065]]}, "struck_atom_of_the_primitive_cell": 0, "supercell_in_primitive_vectors": [[2, 0, 2], [1, -1, -2], [2, 2, 0]], "struck_atom_of_the_supercell": {"number": 0, "starts_at": [0.461, 0.216, 4.115]}, "supercell_after_the_kick_of_51.4_eV": {"symbols": ["Hf", "Hf", "Hf", "Hf", "O", "O", "O", "O", "O", "O", "O", "O", "Hf", "Hf", "Hf", "Hf", "O", "O", "O", "O", "O", "O", "O", "O", "Hf", "Hf", "Hf", "Hf", "O", "O", "O", "O", "O", "O", "O", "O", "Hf", "Hf", "Hf", "Hf", "O", "O", "O", "O", "O", "O", "O", "O", "Hf", "Hf", "Hf", "Hf", "O", "O", "O", "O", "O", "O", "O", "O", "Hf", "Hf", "Hf", "Hf", "O", "O", "O", "O", "O", "O", "O", "O", "Hf", "Hf", "Hf", "Hf", "O", "O", "O", "O", "O", "O", "O", "O", "Hf", "Hf", "Hf", "Hf", "O", "O", "O", "O", "O", "O", "O", "O", "Hf", "Hf", "Hf", "Hf", "O", "O", "O", "O", "O", "O", "O", "O", "Hf", "Hf", "Hf", "Hf", "O", "O", "O", "O", "O", "O", "O", "O", "Hf", "Hf", "Hf", "Hf", "O", "O", "O", "O", "O", "O", "O", "O", "Hf", "Hf", "Hf", "Hf", "O", "O", "O", "O", "O", "O", "O", "O", "Hf", "Hf", "Hf", "Hf", "O", "O", "O", "O", "O", "O", "O", "O", "Hf", "Hf", "Hf", "Hf", "O", "O", "O", "O", "O", "O", "O", "O", "Hf", "Hf", "Hf", "Hf", "O", "O", "O", "O", "O", "O", "O", "O", "Hf", "Hf", "Hf", "Hf", "O", "O", "O", "O", "O", "O", "O", "O"], "cell": [[8.4685, 0.0, 10.3744], [6.806, -5.1587, -10.4056], [10.183, 10.3175, -0.0208]], "positions": [[2.21, 1.9, 3.98], [3.66, 4.66, 1.45], [5.87, 2.72, 4.85], [1.09, 2.59, 1.19], [0.02, 3.92, -0.05], [4.12, 1.54, 4.83], [4.62, 1.05, 2.34], [-0.08, 4.07, 2.6], [2.13, 0.89, 0.75], [2.02, 3.99, 4.62], [2.56, 3.58, -0.07], [2.66, 3.14, 2.36], [6.36, 0.25, -1.1], [9.7, 4.93, -4.15], [9.25, 2.82, -1.55], [6.77, 2.4, -3.67], [6.15, 3.88, -5.03], [9.9, 1.35, -0.11], [10.38, 1.31, -2.72], [5.79, 3.86, -2.41], [8.05, 1.0, -4.48], [8.04, 4.24, -0.77], [8.5, 3.5, -3.38], [7.62, 1.63, -1.86], [5.45, 0.01, 4.01], [8.85, 4.95, 1.03], [8.66, 2.79, 3.56], [5.98, 2.36, 1.48], [5.16, 3.91, 0.26], [9.09, 1.32, 5.02], [9.55, 1.24, 2.46], [5.11, 3.84, 2.99], [7.19, 0.94, 0.76], [7.25, 4.2, 4.39], [7.74, 3.44, 1.81], [6.79, 1.67, 3.39], [4.69, 0.17, 9.34], [8.11, 5.01, 6.24], [7.74, 2.72, 8.8], [5.11, 2.84, 7.56], [4.6, 3.99, 5.77], [8.29, 1.34, 10.29], [8.65, 1.21, 7.63], [3.67, 4.06, 8.13], [6.28, 0.99, 5.86], [6.09, 4.01, 9.05], [6.95, 3.28, 6.73], [6.08, 1.48, 8.63], [5.55, 5.56, 4.11], [8.87, 9.98, 0.97], [8.51, 8.05, 3.64], [5.95, 7.51, 1.49], [5.35, 9.04, 0.13], [9.05, 6.44, 5.02], [9.5, 6.39, 2.45], [4.87, 9.05, 2.72], [7.14, 6.03, 0.79], [7.22, 9.43, 4.37], [7.59, 8.65, 1.77], [6.76, 6.89, 3.37], [11.41, 0.31, -1.07], [14.84, 4.95, -4.2], [14.42, 2.77, -1.53], [11.95, 2.39, -3.68], [11.26, 3.83, -5.1], [15.04, 1.34, -0.1], [15.51, 1.22, -2.74], [10.85, 3.92, -2.51], [13.18, 0.9, -4.41], [13.23, 4.29, -0.81], [13.64, 3.45, -3.39], [12.69, 1.71, -1.77], [10.71, 0.13, 4.08], [13.94, 4.93, 1.09], [13.51, 2.84, 3.72], [11.11, 2.37, 1.47], [10.43, 3.82, 0.07], [14.17, 1.34, 5.06], [14.58, 1.32, 2.5], [10.09, 3.92, 2.63], [12.24, 0.79, 0.78], [12.4, 4.44, 4.3], [12.81, 3.38, 1.76], [11.78, 1.75, 3.43], [9.82, 0.16, 9.23], [12.96, 4.94, 6.4], [12.53, 2.87, 8.84], [10.26, 2.31, 6.58], [9.62, 3.84, 5.2], [13.34, 1.4, 10.2], [13.72, 1.22, 7.65], [9.21, 3.86, 7.8], [11.32, 0.67, 5.98], [11.88, 4.78, 8.38], [12.08, 3.12, 6.63], [10.92, 1.7, 8.47], [11.52, 5.35, -1.09], [14.81, 10.07, -4.14], [14.38, 7.91, -1.55], [11.93, 7.5, -3.73], [11.24, 8.97, -5.13], [15.01, 6.46, -0.1], [15.42, 6.38, -2.67], [10.86, 9.05, -2.57], [13.05, 5.98, -4.41], [13.26, 9.49, -0.92], [13.66, 8.53, -3.48], [12.63, 6.89, -1.79], [10.67, 5.43, 4.06], [13.96, 10.07, 1.0], [13.43, 8.05, 3.67], [11.04, 7.57, 1.48], [10.48, 8.97, -0.02], [14.13, 6.58, 5.08], [14.54, 6.38, 2.49], [9.9, 9.05, 2.48], [12.19, 5.96, 0.85], [12.75, 9.97, 4.13], [12.8, 8.56, 1.7], [11.69, 7.08, 3.47], [10.12, 5.28, 9.22], [13.13, 10.23, 6.24], [12.68, 7.99, 8.86], [10.19, 7.6, 6.67], [9.46, 8.91, 5.32], [13.34, 6.6, 10.24], [13.75, 6.47, 7.66], [9.14, 9.07, 7.89], [11.31, 6.04, 6.0], [11.54, 9.5, 9.57], [11.93, 8.75, 6.82], [10.89, 7.1, 8.64], [15.75, 0.23, 4.11], [19.06, 4.96, 1.06], [18.58, 2.82, 3.65], [16.19, 2.33, 1.46], [15.55, 3.83, 0.1], [19.26, 1.35, 5.04], [19.68, 1.19, 2.46], [15.1, 3.89, 2.71], [17.39, 0.74, 0.78], [17.37, 4.23, 4.39], [17.86, 3.46, 1.75], [16.99, 1.59, 3.29], [16.56, 5.33, -1.09], [19.75, 10.07, -4.11], [19.26, 7.93, -1.44], [16.94, 7.52, -3.73], [16.41, 9.03, -5.14], [20.18, 6.5, -0.13], [20.63, 6.55, -2.71], [15.91, 9.04, -2.52], [18.51, 6.51, -4.63], [18.15, 9.36, -0.68], [18.51, 8.77, -3.23], [17.78, 6.7, -1.96], [15.65, 5.39, 4.12], [19.01, 10.08, 1.09], [18.61, 7.91, 3.64], [16.13, 7.48, 1.5], [15.51, 8.97, 0.08], [19.24, 6.46, 5.03], [19.75, 6.42, 2.45], [15.08, 8.9, 2.68], [17.4, 6.11, 0.71], [17.4, 9.41, 4.36], [17.82, 8.63, 1.83], [16.92, 6.78, 3.33], [14.8, 5.4, 9.31], [18.15, 10.1, 6.2], [17.78, 7.9, 8.78], [15.28, 7.51, 6.68], [14.67, 9.05, 5.34], [18.39, 6.47, 10.22], [18.82, 6.41, 7.62], [14.22, 9.14, 7.88], [16.48, 6.08, 5.94], [16.55, 9.31, 9.61], [16.97, 8.67, 6.97], [16.06, 6.81, 8.54], [20.85, 5.38, 4.07], [24.21, 10.2, 1.11], [23.89, 7.91, 3.64], [21.34, 7.54, 1.49], [20.57, 9.0, 0.17], [24.21, 6.59, 5.17], [25.89, 6.85, 2.9], [20.19, 9.03, 2.7], [22.53, 6.04, 0.77], [22.64, 9.43, 4.26], [23.12, 8.55, 1.67], [22.13, 6.85, 3.34]]}}, "run_times": ["r²SCAN relaxation of the crystal's own cell in VASP (12 atoms): 1,256 s on 16 vCPUs (AMD EPYC).", "r²SCAN relaxation in VASP (192 atoms): 913 s on 32 vCPUs (AMD EPYC).", "a leg of a r²SCAN trajectory in VASP, 18 runs (192 atoms): 1,575 to 7,405 s each on 32 vCPUs (AMD EPYC, Intel Xeon).", "r²SCAN relaxation after a trajectory, in VASP, 2 runs (192 atoms): 2,062 to 3,011 s each on 32 vCPUs (AMD EPYC).", "single points in VASP (r²SCAN, PBEsol, RPBE), 3 runs (192 atoms): 367 to 473 s each on 32 vCPUs (AMD EPYC, Intel Xeon).", "single point in VASP (r²SCAN), 4 runs (192 atoms): 504 to 1,182 s each on 32 vCPUs (AMD EPYC).", "single points in VASP (r²SCAN, HSE06), 3 runs (192 atoms): 1,986 to 2,932 s each on 32 vCPUs (AMD EPYC, Intel Xeon).", "r²SCAN single point in VASP, with Bader's charges by critic2 (192 atoms): 284 s on 32 vCPUs (AMD EPYC)."]}